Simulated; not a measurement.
{"material": "amorphous B₀.₆Sm₀.₄O₁.₅ on monolayer WSe₂", "family": "amorphous insulators on monolayer channels", "design": {"channel": "WSe2", "host": "B", "guest": "Sm", "share": 0.4, "nitrogen": 0}, "what": "one periodic stack of amorphous B₀.₆Sm₀.₄O₁.₅ and monolayer WSe₂, with two interfaces", "formula": "Sm22W12B32H8O85Se24", "method": "A stack is periodic, with one perfect trigonal prismatic sheet of 12 formula units between the two faces of a film of the insulator. The film was melted and quenched alone by the learned potential PET-MAD, with every mass set to 25 u, and four hydrogens on each face, which extra anions balance (two H₂O in an oxide). Restraints kept it within 21 Å, the anions apart, and each hydrogen on an anion near its face. That potential, with D3's dispersion, laid the sheet on the film and set the stack's height. Then r²SCAN+rVV10 relaxed its atoms for up to about eight steps at Γ, and r²SCAN at one other k-point lined up the sheet and the film's middle by the potentials at their atoms. The insulator's edges are medians over 6 cells of the glass alone, which PET-MAD quenched and r²SCAN relaxed. They are from PBE0 with 1/ε∞ of exact exchange, in one snapshot of PET-MAD's zero-point and 300 K vibrations. The sheet is cut from the 2H crystal, as r²SCAN+rVV10 relaxes that. Its edges are the free sheet's in HSE06, each moved as spin–orbit coupling moves r²SCAN's. The code is our DFT code, but for the crystal, the spin–orbit shifts and the glass's ε∞, which are VASP's.", "check_against_measurements": {"summary": "This method failed its check, against 20 barriers for holes by photoemission on MoS₂ and WS₂ of one or more layers. A change of insulator was 1.31 eV off (root mean square), where 0.5 was allowed and predicting no change gives 1.28. The values were 1.0 eV off, and the worst, one each of TiO₂ and ZnO, 2.5 eV. Three changes of channel on silica were 0.95 eV off, against 0.57. Six conduction edges by internal photoemission were from 0.4 eV too low to 1.4 eV too high. These figures are from before hydrogen was tethered to the anions in the melt. The channel's gap, which the barrier for electrons subtracts, is unchecked, as are the density, the permittivity and the bonds.", "properties": {}}, "known_limit": "Where our DFT code holds a lanthanide's 4f shell in the core, it uses pslibrary's PAW files with an added f projector. That projector was set by agreement with VASP, so a repeat in VASP isn't wholly independent.", "caveats": ["The barriers rest on the dipoles of the film's faces, which the potential and the assumed amount of hydrogen set, and the standard errors leave that out. The potential feels no long-range field, and nothing keeps a film unpolarised. So a stack's barriers are for the film's middle, between faces whose own can differ by 2 eV. An insulator that is grown on a sheet may meet it quite differently, and its screening of the sheet's gap isn't included.", "A stack has a gap if r²SCAN gives it over 0.3 eV at its one k-point. The others are averaged in, and the mean is unsound if they are the majority.", "The learned potential treated Sm as Y. DFT has Sm with its 4f shell in the core, so the edges leave out any 4f levels.", "By our own rule, a cell is partly crystallised if its cations' strongest Bragg peak is over half a perfect crystal's. Glassy ones have 0.15 to 0.4 of it, and some lie between.", "The hybrid's gaps of these glasses can miss those of real films by about 2 eV either way. Silica's is 9.9 eV against a measured 8.9 (Afanas'ev and Stesmans, 2000).", "The quick quench leaves defects in some films, such as molecules of water, or silicon with under four anions."], "this_stack": {"electron_barrier_ev": 1.866, "hole_barrier_ev": 3.614, "r2scan_gap_at_one_k_point_ev": 2.272}, "mean_of_all_stacks": {"electron_barrier_ev": 2.225, "hole_barrier_ev": 3.255, "percent_with_a_gap": 100.0}, "partly_crystallised": false, "strongest_bragg_peak_of_the_cations": 0.166, "closest_pair_across_without_hydrogen": {"atoms": "Se–B", "angstrom": 2.95}, "hydrogens_on_no_anion": 0, "oxygens_with_two_or_more_hydrogens": 0, "quench_ps": 15.0, "structure_from_learned_potential": {"lattice_angstrom": [[11.424, 0.0, 0.0], [-5.712, 9.894, 0.0], [0.0, 0.0, 26.27]], "sites_fractional": [["W", 0.1533, 0.6626, 0.0678], ["Se", 0.8202, 0.3291, 0.0052], ["Se", 0.822, 0.3313, 0.1322], ["W", 0.3209, 0.9975, 0.068], ["Se", 0.987, 0.6627, 0.0046], ["Se", 0.9875, 0.664, 0.1309], ["W", 0.1539, 0.1643, 0.0675], ["Se", 0.8197, 0.83, 0.0048], ["Se", 0.8213, 0.8297, 0.1315], ["W", 0.3201, 0.496, 0.0683], ["Se", 0.9859, 0.163, 0.0047], ["Se", 0.9881, 0.1641, 0.1315], ["W", 0.4863, 0.8278, 0.069], ["Se", 0.1542, 0.4964, 0.0045], ["Se", 0.1538, 0.4972, 0.1316], ["W", 0.487, 0.3298, 0.0684], ["Se", 0.1543, 0.9968, 0.0042], ["Se", 0.1535, 0.9981, 0.1302], ["W", 0.6534, 0.6627, 0.0685], ["Se", 0.3215, 0.3306, 0.0045], ["Se", 0.3198, 0.3294, 0.1316], ["W", 0.8214, 0.9969, 0.0687], ["Se", 0.4867, 0.6625, 0.0054], ["Se", 0.4868, 0.6619, 0.1322], ["W", 0.6543, 0.1649, 0.0694], ["Se", 0.3217, 0.8299, 0.005], ["Se", 0.3201, 0.8297, 0.131], ["W", 0.8209, 0.4965, 0.0683], ["Se", 0.4886, 0.1638, 0.0051], ["Se", 0.4863, 0.1632, 0.1321], ["W", 0.9873, 0.83, 0.0676], ["Se", 0.654, 0.4965, 0.0051], ["Se", 0.654, 0.4964, 0.1317], ["W", 0.9876, 0.3304, 0.0683], ["Se", 0.6524, 0.9962, 0.0077], ["Se", 0.6539, 0.9964, 0.1321], ["Sm", 0.9359, 0.7918, 0.4344], ["O", 0.4961, 0.5095, 0.4852], ["O", 0.764, 0.5946, 0.2716], ["Sm", 0.5325, 0.2181, 0.757], ["B", 0.226, 0.1976, 0.2546], ["O", 0.078, 0.9587, 0.7785], ["O", 0.4776, 0.0372, 0.7057], ["O", 0.7188, 0.0246, 0.5435], ["O", 0.5022, 0.2794, 0.4056], ["B", 0.9983, 0.678, 0.7009], ["O", 0.9811, 0.8384, 0.2728], ["O", 0.7961, 0.5319, 0.561], ["O", 0.1348, 0.5803, 0.4921], ["B", 0.9286, 0.1586, 0.3975], ["O", 0.6113, 0.2418, 0.4743], ["Sm", 0.4205, 0.2625, 0.4874], ["B", 0.1942, 0.9493, 0.3543], ["O", 0.9256, 0.708, 0.8457], ["O", 0.091, 0.6714, 0.3317], ["B", 0.1484, 0.6812, 0.3796], ["B", 0.336, 0.9338, 0.4832], ["O", 0.3996, 0.5066, 0.6567], ["O", 0.851, 0.2822, 0.6428], ["O", 0.6386, 0.3536, 0.303], ["B", 0.9133, 0.6487, 0.5455], ["O", 0.95, 0.1879, 0.5554], ["O", 0.0707, 0.6783, 0.4213], ["O", 0.435, 0.3483, 0.7416], ["O", 0.5643, 0.8944, 0.2567], ["O", 0.2049, 0.8225, 0.4902], ["O", 0.2196, 0.4661, 0.5443], ["Sm", 0.4567, 0.5608, 0.5714], ["B", 0.2279, 0.5788, 0.5227], ["O", 0.4206, 0.3539, 0.5662], ["O", 0.6181, 0.8396, 0.3361], ["O", 0.3521, 0.2434, 0.2556], ["Sm", 0.857, 0.8348, 0.7979], ["O", 0.0767, 0.2605, 0.6649], ["Sm", 0.424, 0.1836, 0.328], ["O", 0.6289, 0.1655, 0.3918], ["B", 0.7024, 0.8757, 0.3818], ["Sm", 0.7647, 0.2428, 0.3227], ["O", 0.9785, 0.3122, 0.8424], ["O", 0.643, 0.9099, 0.4187], ["O", 0.9452, 0.1802, 0.7717], ["O", 0.2863, 0.2106, 0.6339], ["B", 0.1146, 0.8773, 0.2654], ["Sm", 0.1831, 0.6029, 0.7736], ["O", 0.7494, 0.0757, 0.9024], ["B", 0.0325, 0.2934, 0.7966], ["O", 0.3467, 0.0463, 0.5069], ["Sm", 0.8633, 0.8338, 0.6361], ["O", 0.2151, 0.1675, 0.546], ["O", 0.0717, 0.9116, 0.374], ["B", 0.5953, 0.8003, 0.7026], ["O", 0.1333, 0.7734, 0.8892], ["B", 0.3441, 0.5884, 0.6643], ["O", 0.9328, 0.4352, 0.3233], ["O", 0.8869, 0.6784, 0.6836], ["O", 0.6502, 0.4848, 0.6307], ["Sm", 0.0448, 0.3662, 0.6074], ["B", 0.5889, 0.031, 0.7116], ["O", 0.0101, 0.9524, 0.4904], ["O", 0.7008, 0.138, 0.7351], ["B", 0.5884, 0.0284, 0.2667], ["O", 0.1234, 0.7593, 0.6769], ["O", 0.1608, 0.8461, 0.2235], ["O", 0.6941, 0.2992, 0.8168], ["O", 0.0466, 0.145, 0.3997], ["O", 0.5733, 0.8274, 0.903], ["Sm", 0.2518, 0.3375, 0.7143], ["O", 0.8858, 0.1746, 0.4431], ["O", 0.2062, 0.9689, 0.3001], ["O", 0.6778, 0.6563, 0.5727], ["O", 0.3153, 0.8124, 0.7929], ["O", 0.784, 0.9213, 0.2704], ["B", 0.5858, 0.2344, 0.4231], ["O", 0.3912, 0.6905, 0.625], ["B", 0.664, 0.9506, 0.9044], ["O", 0.8751, 0.139, 0.3503], ["O", 0.9291, 0.9511, 0.7141], ["O", 0.5035, 0.7159, 0.7374], ["O", 0.6679, 0.7546, 0.6763], ["O", 0.97, 0.6565, 0.4982], ["B", 0.3278, 0.7291, 0.5894], ["Sm", 0.8165, 0.5092, 0.7958], ["B", 0.0305, 0.6877, 0.8568], ["O", 0.0329, 0.5758, 0.2507], ["Sm", 0.8158, 0.4457, 0.6562], ["Sm", 0.5113, 0.7942, 0.8164], ["O", 0.0303, 0.5765, 0.8349], ["O", 0.2393, 0.1936, 0.3529], ["B", 0.1924, 0.2067, 0.3973], ["B", 0.0578, 0.9995, 0.7337], ["Sm", 0.6687, 0.075, 0.4734], ["O", 0.3122, 0.9877, 0.3777], ["B", 0.7021, 0.4768, 0.2872], ["O", 0.8399, 0.0082, 0.6152], ["O", 0.043, 0.5654, 0.6221], ["O", 0.0986, 0.1442, 0.2545], ["O", 0.5056, 0.0399, 0.302], ["O", 0.7202, 0.6354, 0.4408], ["B", 0.1325, 0.6954, 0.6346], ["O", 0.339, 0.0365, 0.8005], ["Sm", 0.9843, 0.0129, 0.3238], ["B", 0.1042, 0.6822, 0.4755], ["O", 0.5207, 0.999, 0.8165], ["B", 0.3055, 0.2449, 0.5831], ["O", 0.2756, 0.7071, 0.3834], ["B", 0.8307, 0.071, 0.5723], ["O", 0.2424, 0.7753, 0.6014], ["B", 0.7031, 0.5573, 0.5881], ["B", 0.0162, 0.5561, 0.3028], ["O", 0.6977, 0.4087, 0.7229], ["Sm", 0.4515, 0.8966, 0.3769], ["O", 0.9618, 0.7578, 0.5761], ["O", 0.4408, 0.9338, 0.46], ["B", 0.1768, 0.0929, 0.6534], ["B", 0.6528, 0.879, 0.2867], ["O", 0.7302, 0.921, 0.8115], ["O", 0.82, 0.8748, 0.3814], ["O", 0.1553, 0.3872, 0.7795], ["O", 0.6222, 0.9329, 0.6937], ["Sm", 0.753, 0.1396, 0.8191], ["O", 0.1708, 0.0984, 0.7059], ["O", 0.3478, 0.702, 0.5396], ["O", 0.9864, 0.58, 0.7338], ["O", 0.0943, 0.986, 0.6256], ["Sm", 0.5999, 0.5394, 0.7114], ["O", 0.7048, 0.1346, 0.2512], ["Sm", 0.8649, 0.123, 0.6905], ["Sm", 0.0542, 0.1602, 0.4915], ["B", 0.3872, 0.9465, 0.8029], ["O", 0.2497, 0.2529, 0.4434], ["Sm", 0.1444, 0.9409, 0.548], ["O", 0.324, 0.6045, 0.8359], ["O", 0.7172, 0.63, 0.7792], ["O", 0.2395, 0.554, 0.6947], ["B", 0.6092, 0.575, 0.4631], ["H", 0.9056, 0.7453, 0.2658], ["H", 0.7975, 0.9654, 0.2377], ["H", 0.2551, 0.8735, 0.2264], ["H", 0.9743, 0.495, 0.2321], ["H", 0.309, 0.5157, 0.843], ["H", 0.2416, 0.9996, 0.7925], ["H", 0.2014, 0.7475, 0.8909], ["H", 0.0172, 0.4048, 0.8545]]}, "structure_after_r2scan": {"lattice_angstrom": [[11.424, 0.0, 0.0], [-5.712, 9.894, 0.0], [0.0, 0.0, 26.27]], "sites_fractional": [["W", 0.1046, 0.5958, 0.0648], ["Se", 0.7716, 0.2625, 0.0011], ["Se", 0.7716, 0.2632, 0.1285], ["W", 0.2716, 0.9291, 0.0651], ["Se", 0.9383, 0.5959, 0.001], ["Se", 0.9381, 0.5958, 0.1285], ["W", 0.1047, 0.0959, 0.0653], ["Se", 0.7719, 0.7624, 0.0014], ["Se", 0.7718, 0.7624, 0.1286], ["W", 0.2721, 0.4296, 0.0651], ["Se", 0.939, 0.096, 0.0017], ["Se", 0.9378, 0.0957, 0.129], ["W", 0.4373, 0.7607, 0.0653], ["Se", 0.1049, 0.429, 0.0014], ["Se", 0.1045, 0.4291, 0.1285], ["W", 0.4388, 0.2625, 0.065], ["Se", 0.1052, 0.93, 0.0015], ["Se", 0.1043, 0.9292, 0.1283], ["W", 0.6048, 0.5958, 0.065], ["Se", 0.2717, 0.2625, 0.0016], ["Se", 0.2724, 0.2627, 0.1283], ["W", 0.772, 0.9292, 0.065], ["Se", 0.4382, 0.5954, 0.0012], ["Se", 0.4385, 0.5954, 0.129], ["W", 0.605, 0.0967, 0.065], ["Se", 0.272, 0.7623, 0.0015], ["Se", 0.2712, 0.7615, 0.1285], ["W", 0.7719, 0.4294, 0.0647], ["Se", 0.438, 0.0957, 0.0013], ["Se", 0.4383, 0.0959, 0.1288], ["W", 0.9384, 0.7625, 0.0648], ["Se", 0.6049, 0.4293, 0.0013], ["Se", 0.6055, 0.4293, 0.1286], ["W", 0.9377, 0.2622, 0.065], ["Se", 0.6029, 0.9277, 0.0025], ["Se", 0.6046, 0.9292, 0.1283], ["Sm", 0.9593, 0.8179, 0.4322], ["O", 0.5255, 0.5391, 0.494], ["O", 0.8229, 0.6399, 0.2661], ["Sm", 0.5064, 0.222, 0.7595], ["B", 0.276, 0.2479, 0.2504], ["O", 0.0592, 0.9489, 0.7813], ["O", 0.4566, 0.0432, 0.7027], ["O", 0.6797, 0.9696, 0.5479], ["O", 0.5416, 0.3204, 0.4111], ["B", 0.9798, 0.6754, 0.7033], ["O", 0.0381, 0.881, 0.2649], ["O", 0.8123, 0.5437, 0.5559], ["O", 0.1463, 0.5909, 0.485], ["B", 0.9668, 0.1916, 0.395], ["O", 0.6439, 0.2668, 0.4781], ["Sm", 0.4509, 0.2908, 0.4944], ["B", 0.2349, 0.9876, 0.3545], ["O", 0.9046, 0.7113, 0.8589], ["O", 0.1293, 0.715, 0.33], ["B", 0.1812, 0.717, 0.3784], ["B", 0.3682, 0.9541, 0.4846], ["O", 0.3862, 0.5091, 0.6629], ["O", 0.8214, 0.2653, 0.6427], ["O", 0.689, 0.406, 0.3037], ["B", 0.9365, 0.6618, 0.5449], ["O", 0.8951, 0.1676, 0.5433], ["O", 0.0993, 0.7098, 0.4195], ["O", 0.4257, 0.3663, 0.7482], ["O", 0.6018, 0.9314, 0.2559], ["O", 0.2388, 0.8381, 0.4907], ["O", 0.1669, 0.4211, 0.5304], ["Sm", 0.5024, 0.6066, 0.5853], ["B", 0.2069, 0.5513, 0.5187], ["O", 0.4189, 0.3805, 0.5747], ["O", 0.6573, 0.8748, 0.334], ["O", 0.4017, 0.2965, 0.2554], ["Sm", 0.8442, 0.8494, 0.8142], ["O", 0.0614, 0.2567, 0.6664], ["Sm", 0.4703, 0.2305, 0.3292], ["O", 0.6565, 0.1984, 0.3925], ["B", 0.7413, 0.9085, 0.3791], ["Sm", 0.8087, 0.2838, 0.3235], ["O", 0.9592, 0.3277, 0.8481], ["O", 0.6864, 0.9439, 0.4174], ["O", 0.9432, 0.2029, 0.776], ["O", 0.288, 0.224, 0.6412], ["B", 0.1733, 0.9221, 0.263], ["Sm", 0.163, 0.609, 0.7796], ["O", 0.7581, 0.0531, 0.9013], ["B", 0.0241, 0.3101, 0.8052], ["O", 0.3745, 0.0644, 0.5092], ["Sm", 0.8704, 0.8428, 0.6332], ["O", 0.2291, 0.1819, 0.552], ["O", 0.111, 0.9457, 0.3732], ["B", 0.5781, 0.8091, 0.6914], ["O", 0.1223, 0.7824, 0.8945], ["B", 0.3321, 0.5915, 0.6719], ["O", 0.9874, 0.4777, 0.3188], ["O", 0.8699, 0.6807, 0.6875], ["O", 0.6552, 0.5162, 0.622], ["Sm", 0.0145, 0.3426, 0.6038], ["B", 0.5682, 0.0379, 0.7091], ["O", 0.0321, 0.9728, 0.493], ["O", 0.6754, 0.139, 0.7369], ["B", 0.6311, 0.0673, 0.2652], ["O", 0.103, 0.7473, 0.6769], ["O", 0.2335, 0.8941, 0.2249], ["O", 0.6677, 0.3049, 0.8206], ["O", 0.079, 0.17, 0.4025], ["O", 0.637, 0.8016, 0.8862], ["Sm", 0.2312, 0.3413, 0.7224], ["O", 0.9198, 0.216, 0.438], ["O", 0.2517, 0.0153, 0.3005], ["O", 0.7253, 0.6964, 0.5649], ["O", 0.3084, 0.822, 0.7898], ["O", 0.8167, 0.9408, 0.2663], ["B", 0.6192, 0.2664, 0.4268], ["O", 0.3755, 0.6964, 0.6338], ["B", 0.6956, 0.9259, 0.8981], ["O", 0.9211, 0.1726, 0.3467], ["O", 0.9217, 0.9533, 0.7144], ["O", 0.4992, 0.7227, 0.7289], ["O", 0.6398, 0.7608, 0.6584], ["O", 0.999, 0.6841, 0.4983], ["B", 0.304, 0.7069, 0.5935], ["Sm", 0.7957, 0.5184, 0.8019], ["B", 0.0115, 0.6922, 0.8667], ["O", 0.1085, 0.6222, 0.2489], ["Sm", 0.7957, 0.4389, 0.6562], ["Sm", 0.5064, 0.7986, 0.8101], ["O", 0.0086, 0.5811, 0.8431], ["O", 0.2719, 0.2303, 0.3534], ["B", 0.2251, 0.2341, 0.3992], ["B", 0.046, 0.9952, 0.7362], ["Sm", 0.7081, 0.1003, 0.4791], ["O", 0.3513, 0.0263, 0.3791], ["B", 0.7561, 0.5251, 0.2842], ["O", 0.8458, 0.0233, 0.615], ["O", 0.0267, 0.5497, 0.6247], ["O", 0.1484, 0.1906, 0.2498], ["O", 0.5485, 0.083, 0.2994], ["O", 0.7316, 0.6656, 0.439], ["B", 0.1112, 0.6831, 0.6344], ["O", 0.3195, 0.0354, 0.8073], ["Sm", 0.0313, 0.0516, 0.3186], ["B", 0.132, 0.7045, 0.473], ["O", 0.5031, 0.9996, 0.8251], ["B", 0.3107, 0.2646, 0.5902], ["O", 0.3059, 0.7377, 0.3837], ["B", 0.7999, 0.0466, 0.5703], ["O", 0.2197, 0.7574, 0.5997], ["B", 0.7291, 0.5845, 0.5805], ["B", 0.0724, 0.6001, 0.2994], ["O", 0.6793, 0.4158, 0.724], ["Sm", 0.4909, 0.931, 0.3756], ["O", 0.9832, 0.7578, 0.5813], ["O", 0.4748, 0.9577, 0.4615], ["B", 0.1799, 0.1017, 0.6585], ["B", 0.6905, 0.9112, 0.2839], ["O", 0.7233, 0.9493, 0.796], ["O", 0.8575, 0.9059, 0.3774], ["O", 0.1525, 0.4009, 0.7934], ["O", 0.6019, 0.9411, 0.6875], ["Sm", 0.7359, 0.1484, 0.8239], ["O", 0.1644, 0.0987, 0.7114], ["O", 0.3206, 0.6522, 0.5489], ["O", 0.9659, 0.5797, 0.738], ["O", 0.1038, 0.9958, 0.6291], ["Sm", 0.5914, 0.557, 0.7126], ["O", 0.7506, 0.1706, 0.2509], ["Sm", 0.8457, 0.1132, 0.6969], ["Sm", 0.0775, 0.1928, 0.4933], ["B", 0.3731, 0.95, 0.8081], ["O", 0.2823, 0.2755, 0.4455], ["Sm", 0.1661, 0.9521, 0.5499], ["O", 0.3182, 0.6252, 0.844], ["O", 0.7029, 0.6518, 0.7837], ["O", 0.2273, 0.5538, 0.703], ["B", 0.6296, 0.6063, 0.4666], ["H", 0.9643, 0.7869, 0.2579], ["H", 0.8297, 0.9725, 0.2314], ["H", 0.3261, 0.9199, 0.2321], ["H", 0.0651, 0.5397, 0.2297], ["H", 0.2953, 0.5374, 0.8568], ["H", 0.2223, 0.9948, 0.7978], ["H", 0.1875, 0.7528, 0.8976], ["H", 0.9955, 0.4202, 0.8608]]}, "definitions": "The barrier for holes is the channel's valence edge less the insulator's, and that for electrons is the insulator's conduction edge less the channel's. By our own rule, the glass's valence edge passes over one filled level for every 20 anions, which in oxides usually puts it 0.2 to 0.7 eV under the highest, and with nitrogen can put it further. Its conduction edge passes over up to as many empty levels that are spread over fewer than ten atoms.", "run_times": ["r²SCAN and HSE06 on the channel in our DFT code, 2 runs (3 to 12 atoms): 24 to 45 s each on 16 vCPUs (AMD EPYC, Intel Xeon).", "melt, quench and vibrations of the glass with PET-MAD, 6 runs (115 atoms): 2,542 to 2,805 s each on 4 vCPUs (AMD EPYC).", "r²SCAN relaxation of the glass in our DFT code, 6 runs (115 atoms): 253 to 701 s each on 16 vCPUs (AMD EPYC, Intel Xeon).", "levels of the glass in our DFT code, once with HSE06 and twice with dielectric-dependent PBE0, 6 runs (115 atoms): 222 to 507 s each on 16 vCPUs (AMD EPYC, Intel Xeon).", "melt and quench of the film with PET-MAD, 16 runs (147 atoms): 1,626 to 2,981 s each on 4 vCPUs (AMD EPYC).", "relaxation of the sheet on the film with PET-MAD and D3, 16 runs (183 atoms): 457 to 768 s each on 4 vCPUs (AMD EPYC).", "r²SCAN+rVV10 relaxation of the stack in our DFT code, 16 runs (183 atoms): 88 to 187 s each on 16 vCPUs (AMD EPYC, Intel Xeon)."]}